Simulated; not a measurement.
{"formula": "MgCoSiO4", "space_group": "Pnma", "property": "band gap", "method": {"name": "HSE06, without phonons or spin–orbit coupling", "program": "dft", "known_error": "In our tests on 44 magnetic insulators of 3d metals, HSE06 missed the measured gap, mostly an edge of absorption, by 0.7 eV on average, and was usually too wide."}, "notes": ["Whether the gap is direct is judged in the zone of the magnetic cell, which is twice as large as the crystal's primitive cell and folds its bands.", "Excitations within a partly filled d shell can absorb light far below this gap.", "The remaining notes are on the crystal's structure and ground state.", "r²SCAN+U can choose the wrong magnetic order, or give one to a crystal that really has none."], "values": {"band_gap_eV": 4.55, "gap_type": "direct", "least_direct_gap_eV": 4.55, "sizes_of_the_largest_moments_within_atomic_spheres_μB": {"Co": 2.63}}, "structure": {"cell": {"a": 10.253, "b": 5.975, "c": 4.782}, "sites": [["Mg", "4c", 0.2237, 0.25, 0.492], ["Co", "4a", 0, 0, 0], ["Si", "4c", 0.4048, 0.25, 0.9272], ["O", "4c", 0.0527, 0.25, 0.7108], ["O", "4c", 0.4048, 0.25, 0.2671], ["O", "8d", 0.1649, 0.5333, 0.2805]], "relaxed_in": "r²SCAN+U (U = 2.3 eV on Co)", "starting_structure": "a calculated one from the Open Quantum Materials Database"}, "ground_state": {"method": "r²SCAN+U", "program": "dft", "energy_above_hull_meV_per_atom": 0, "band_gap_eV": 3.36, "magnetic_order": "antiferromagnetic"}, "run_times": {"this_property": ["HSE06 single point with band energies (56 atoms, 8 k-points, bands at 4 k-points, spin-polarised): 2.6 min on 32 vCPUs (Intel Xeon)."]}}